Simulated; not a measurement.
{"material": "TaMoN on Ge(001)", "family": "metallic compounds on silicon and germanium", "design": {"semiconductor": "Ge", "face": "(001)", "contact": "TaMoN"}, "name": "TaMoN on Ge(001)", "semiconductor": "Ge", "semiconductor_face": "(001)", "contact": "TaMoN", "contact_structure": "relaxed from COD 1525430", "contact_space_group": "P4/nmm", "spin": "none, so any magnetic order is left out", "terminating_element": null, "segregated_element": null, "method": "Periodic cells of alternating semiconductor and contact, each with two interfaces and its own orientation of the contact, which takes the strain. The learned potential PET-MAD chose each cell's endings and arrangement. Our DFT code then relaxed all but the semiconductor's middle in r²SCAN (PAW, 480 eV). A barrier joins r²SCAN's Fermi level to the bulk's HSE06 band edges through the electrostatic potential in that middle, with spin–orbit coupling in the valence edge. It and the interface energy are means of the cell's two interfaces. The interface energy is against the bulk semiconductor and the strained contact, whose strain energy is the learned potential's, at the chemical potentials given, which are in the middle of any range that is left free, and against the pure element for any added atoms. That with no reservoir has each cell at the potentials that favour it least, of those that the two crystals allow. A relaxation has settled once its forces are under 0.12 eV/Å and the next step promises under 0.03 eV, or once they are under 0.35 eV/Å and two steps have gained under 0.03 eV.", "check_against_measurements": {"summary": "This method failed its comparison with measurements on such contacts. Against published barriers of 12 compound contacts on Si and Ge, half of them sputtered nitrides and most with one reading, it was 0.30 eV off (root mean square). The difference between two contacts was 0.36 eV off, which is worse than the 0.26 eV of predicting none, and had the right sign in only 7 of 18 pairs that differ by 0.2 eV or more. Three of the nitrides, including the worst miss, had an amorphous layer at the interface, which the calculation lacks, but it fails without them too. SiGe and interface energies are unchecked. So these values are this method's, and aren't known to be a real contact's.", "properties": {}}, "known_limit": "In the comparison with measurements, six of the seven contacts on Ge whose electron barriers were calculated under 0.35 eV measure 0.49 to 0.60 eV. So a low calculated electron barrier on Ge, or a high one for holes, is probably not a real contact's.", "notes": ["every interface is clean and at 0 K; the search lets the outer 3 to 4 Å of each crystal mix, which for a reactive metal can take up most or all of the contact, as that may be only 11 Å thick", "the search is short and can miss the lowest arrangement, and the barriers have no image lowering or band bending", "the k-mesh is shifted to leave out the zone's centre, so states at a band's very edge aren't sampled; a negative barrier means that the Fermi level lies in the band, and its size is rough", "VASP supplied the band edges' small steps from the k-mesh to the true extrema, and the spin–orbit shift"], "caution": "Some of these results are doubtful; see the notes after them.", "electron_barrier_eV": 0.62, "hole_barrier_eV": 0.04, "hse06_band_gap_eV": 0.65, "interface_energy_J_per_m2": 0.76, "interface_energy_with_no_reservoir_J_per_m2": 2.61, "values_are": "means over the cells", "cells_without_a_result": 0, "barrier_standard_error_eV": 0.1, "barrier_standard_error_is": "from the 0.14 eV by which such a contact's cells usually scatter", "chemical_potentials_against_the_elements_eV": {"Ge": 0.0, "Ta": -0.89, "Mo": -0.89, "N": -0.89}, "cells": [{"contact_face": "(001)", "contact_strains_percent": [-2.8, -2.8], "area_angstrom2": 80.5, "formula": "Ge82Mo36N56Ta53", "electron_barrier_eV": 0.57, "hole_barrier_eV": 0.08, "interface_energy_J_per_m2": 0.39, "depth_of_the_deepest_atom_whose_bonding_differs_from_the_bulks_angstrom": 4.0, "k_mesh": [4, 4, 1], "largest_force_eV_per_angstrom": 0.076, "relaxation_settled": true, "thickest_mixed_layer_angstrom": 0.0, "contact_atoms": 145, "contact_atoms_over_3.6_angstrom_from_the_semiconductors": 109, "structure_from_the_learned_potential": {"lattice_angstrom": [[4.013, 8.027, 0.0], [-8.027, 4.013, 0.0], [-5.443, -1.978, 44.934]], "species": ["Ta", "Ta", "Ta", "Ta", "Ta", "Ta", "Ta", "Ta", "Ta", "N", "N", "N", "N", "N", "N", "N", "N", "N", "N", "N", "N", "N", "N", "N", "N", "N", "N", "Ta", "Ta", "Ta", "Ta", "Ta", "Ta", "Ta", "Ta", "N", "Ge", "Ge", "Ge", "Ge", "Ge", "Ge", "Ge", "Ge", "Ge", "Ge", "Ge", "Ge", "Ge", "Ge", "Ge", "Ge", "Ge", "Ge", "Ge", "Ge", "Ge", "Ge", "Ge", "Ge", "Ge", "Ge", "Ge", "Ge", "Ge", "Ge", "Ge", "Ge", "Ge", "Ge", "Ge", "Ge", "Ge", "Ge", "Ge", "Ge", "Ge", "Ge", "Ge", "Ge", "Ge", "Ge", "Ge", "Ge", "Ge", "Ge", "Ge", "Ge", "Ge", "Ge", "Ge", "Ge", "Ge", "Ge", "Ge", "Ge", "Ge", "Ge", "Ge", "Ge", "Ge", "Ge", "Ge", "Ge", "Ge", "Ge", "Ge", "Ge", "Ge", "Ge", "Ge", "Ge", "Ge", "Ge", "Ge", "Ge", "Ge", "Ge", "N", "Ta", "Ta", "Ta", "Ta", "Ta", "Ta", "Ta", "Ta", "Ta", "N", "N", "N", "N", "N", "N", "N", "N", "N", "N", "N", "N", "N", "N", "N", "N", "N", "N", "Ta", "Ta", "Ta", "Ta", "Ta", "Ta", "Ta", "Ta", "Ta", "Mo", "Mo", "Mo", "Mo", "Mo", "Mo", "Mo", "Mo", "Mo", "Mo", "Mo", "Mo", "Mo", "Mo", "Mo", "Mo", "Mo", "Mo", "Ta", "Ta", "Ta", "Ta", "Ta", "Ta", "Ta", "Ta", "Ta", "N", "N", "N", "N", "N", "N", "N", "N", "N", "N", "N", "N", "N", "N", "N", "N", "N", "N", "Ta", "Ta", "Ta", "Ta", "Ta", "Ta", "Ta", "Ta", "Ta", "Mo", "Mo", "Mo", "Mo", "Mo", "Mo", "Mo", "Mo", "Mo", "Mo", "Mo", "Mo", "Mo", "Mo", "Mo", "Mo", "Mo", "Mo"], "cartesian_positions_angstrom": [[-0.933, 7.21, -17.817], [-3.615, 8.582, -17.804], [-6.266, 3.184, -17.8], [1.772, 5.884, -17.758], [0.408, 3.202, -17.759], [-4.931, 5.936, -17.746], [-0.947, 0.582, -17.736], [-2.246, 4.544, -17.728], [-3.574, 1.903, -17.73], [-1.588, 2.567, -17.545], [-4.272, 3.914, -17.481], [-5.615, 7.911, -17.487], [-0.231, 5.204, -17.466], [1.072, 7.897, -17.452], [-1.578, 9.219, -17.461], [-6.928, 5.195, -17.439], [-2.94, 6.566, -17.441], [-4.275, 10.607, -17.403], [-0.908, 7.17, -15.643], [-3.655, 8.627, -15.631], [-6.24, 3.176, -15.565], [0.49, 3.201, -15.553], [-0.955, 0.552, -15.503], [-3.624, 1.897, -15.475], [-4.94, 5.952, -15.444], [1.765, 5.897, -15.431], [-2.288, 4.645, -15.389], [-7.034, 5.263, -15.347], [-4.164, 3.835, -15.327], [1.106, 7.99, -15.318], [-0.294, 5.102, -15.241], [-1.64, 9.19, -15.135], [-4.25, 10.612, -15.094], [-2.912, 6.682, -15.084], [-5.584, 7.947, -14.923], [-2.154, 7.941, -13.508], [0.53, 4.111, -12.892], [-0.233, 7.994, -12.853], [-7.244, 3.971, -12.787], [-3.988, 8.002, -12.728], [-4.635, 3.957, -12.722], [0.068, 2.034, -11.546], [0.037, 5.992, -11.386], [-0.095, 9.999, -11.37], [-3.945, 10.077, -11.328], [-4.072, 5.952, -11.33], [-1.986, 2.016, -10.105], [-2.002, 5.953, -9.986], [2.024, 6.126, -9.961], [-6.066, 6.075, -9.929], [-1.994, 9.982, -9.845], [-1.992, 3.965, -8.57], [2.038, 8.112, -8.548], [2.017, 4.081, -8.538], [-6.029, 4.035, -8.517], [-2.014, 7.951, -8.505], [-4.001, 4.007, -7.124], [0.005, 4.028, -7.121], [0.017, 8.03, -7.118], [-4.019, 8.017, -7.09], [4.019, 8.049, -7.09], [-0.002, 10.034, -5.686], [-4.014, 6.006, -5.68], [-4.013, 10.038, -5.681], [0.005, 2.028, -5.678], [0.004, 6.026, -5.685], [2.007, 6.02, -4.257], [-2.007, 2.007, -4.257], [-2.007, 6.02, -4.257], [-2.007, 10.033, -4.257], [-6.02, 6.02, -4.257], [2.007, 8.027, -2.838], [-2.007, 4.013, -2.838], [-2.007, 8.027, -2.838], [-6.02, 4.013, -2.838], [-6.02, 8.027, -2.838], [-4.013, 8.027, -1.419], [0.0, 0.0, -1.419], [0.0, 4.013, -1.419], [0.0, 8.027, -1.419], [-4.013, 4.013, -1.419], [-4.013, 10.033, 0.0], [0.0, 2.007, 0.0], [0.0, 6.02, 0.0], [0.0, 10.033, 0.0], [-4.013, 6.02, 0.0], [-2.007, 6.02, 1.419], [-2.007, 10.033, 1.419], [-6.02, 6.02, 1.419], [2.007, 6.02, 1.419], [-2.007, 2.007, 1.419], [-2.007, 8.027, 2.838], [-6.02, 4.013, 2.838], [-6.02, 8.027, 2.838], [2.007, 8.027, 2.838], [-2.007, 4.013, 2.838], [0.0, 4.013, 4.257], [0.0, 8.027, 4.257], [-4.013, 4.013, 4.257], [-4.013, 8.027, 4.257], [0.0, 0.0, 4.257], [-0.039, 5.981, 5.642], [-0.068, 10.034, 5.712], [-4.0, 6.068, 5.673], [-4.041, 10.017, 5.766], [0.049, 2.012, 5.665], [-1.997, 2.219, 6.977], [-2.013, 6.078, 7.108], [1.869, 5.816, 7.132], [-5.951, 6.029, 7.123], [-2.032, 9.984, 7.336], [-5.212, 4.232, 8.615], [-2.008, 4.091, 8.628], [-1.611, 7.912, 8.753], [1.707, 3.881, 8.767], [-1.354, 0.905, 8.879], [0.778, 7.162, 8.894], [-3.53, 11.372, 8.976], [-0.207, 3.967, 9.414], [-3.665, 3.928, 10.848], [-0.957, 2.607, 10.986], [0.317, 5.249, 11.0], [-6.362, 5.14, 11.016], [-2.358, 6.639, 11.219], [-1.017, 9.242, 11.259], [1.684, 7.94, 11.248], [-5.067, 7.911, 11.241], [-3.696, 10.572, 11.392], [-4.36, 5.872, 11.506], [-3.021, 1.974, 11.533], [2.315, 5.911, 11.605], [-3.069, 8.598, 11.609], [-1.7, 4.599, 11.589], [-5.625, 3.245, 11.626], [1.001, 3.175, 11.639], [-0.334, 7.232, 11.667], [-0.326, 0.613, 11.697], [-2.368, 6.6, 13.472], [-1.018, 9.254, 13.467], [-5.036, 7.914, 13.504], [0.323, 5.236, 13.536], [-6.356, 5.244, 13.571], [1.661, 7.942, 13.534], [-3.684, 3.923, 13.59], [-1.028, 2.588, 13.57], [-3.688, 10.617, 13.579], [-3.02, 1.937, 13.807], [-1.689, 4.583, 13.805], [-4.364, 5.899, 13.822], [0.976, 3.227, 13.838], [-5.668, 3.258, 13.846], [2.31, 5.918, 13.853], [-0.341, 0.6, 13.878], [-0.339, 7.241, 13.865], [-3.034, 8.597, 13.879], [-3.691, 10.606, 15.758], [-1.012, 9.268, 15.734], [1.654, 7.933, 15.747], [-5.035, 7.921, 15.74], [-2.356, 6.585, 15.734], [0.316, 5.248, 15.752], [-6.362, 5.254, 15.773], [-3.687, 3.917, 15.775], [-1.021, 2.585, 15.769], [-5.698, 3.242, 17.31], [-3.025, 1.905, 17.311], [-0.352, 0.569, 17.308], [-3.024, 8.594, 17.296], [-0.35, 7.26, 17.297], [2.326, 5.92, 17.302], [-4.359, 5.924, 17.311], [-1.685, 4.586, 17.31], [0.99, 3.248, 17.308], [-3.69, 10.606, 19.169], [-1.015, 9.267, 19.167], [1.661, 7.931, 19.169], [-5.027, 7.931, 19.168], [-2.351, 6.594, 19.169], [0.323, 5.255, 19.168], [-6.366, 5.256, 19.171], [-3.689, 3.917, 19.174], [-1.014, 2.579, 19.175], [-5.696, 3.248, 19.527], [-3.021, 1.91, 19.528], [-0.346, 0.572, 19.528], [-3.022, 8.599, 19.521], [-0.345, 7.26, 19.523], [2.329, 5.924, 19.523], [-4.359, 5.923, 19.527], [-1.683, 4.586, 19.529], [0.992, 3.248, 19.528], [-3.692, 10.605, 21.477], [-1.016, 9.268, 21.477], [1.66, 7.931, 21.481], [-5.029, 7.931, 21.478], [-2.354, 6.593, 21.479], [0.322, 5.254, 21.482], [-6.368, 5.255, 21.482], [-3.69, 3.916, 21.482], [-1.016, 2.579, 21.483], [-5.698, 3.25, 21.83], [-3.023, 1.91, 21.835], [-0.346, 0.574, 21.836], [-3.022, 8.599, 21.828], [-0.346, 7.261, 21.831], [2.327, 5.924, 21.831], [-4.361, 5.924, 21.832], [-1.683, 4.587, 21.837], [0.991, 3.249, 21.837], [-3.695, 10.609, 23.693], [-1.014, 9.266, 23.696], [1.658, 7.927, 23.704], [-5.032, 7.93, 23.697], [-2.353, 6.589, 23.701], [0.322, 5.256, 23.711], [-6.366, 5.254, 23.709], [-3.692, 3.92, 23.702], [-1.017, 2.58, 23.706], [-5.697, 3.24, 25.25], [-3.026, 1.91, 25.243], [-0.351, 0.569, 25.262], [-3.026, 8.601, 25.208], [-0.35, 7.259, 25.272], [2.331, 5.928, 25.264], [-4.36, 5.925, 25.267], [-1.69, 4.59, 25.268], [0.994, 3.245, 25.257]]}, "structure_relaxed_in_r2scan": {"lattice_angstrom": [[4.013, 8.027, 0.0], [-8.027, 4.013, 0.0], [-5.383, -1.814, 44.816]], "species": ["Ta", "Ta", "Ta", "Ta", "Ta", "Ta", "Ta", "Ta", "Ta", "N", "N", "N", "N", "N", "N", "N", "N", "N", "N", "N", "N", "N", "N", "N", "N", "N", "N", "Ta", "Ta", "Ta", "Ta", "Ta", "Ta", "Ta", "Ta", "N", "Ge", "Ge", "Ge", "Ge", "Ge", "Ge", "Ge", "Ge", "Ge", "Ge", "Ge", "Ge", "Ge", "Ge", "Ge", "Ge", "Ge", "Ge", "Ge", "Ge", "Ge", "Ge", "Ge", "Ge", "Ge", "Ge", "Ge", "Ge", "Ge", "Ge", "Ge", "Ge", "Ge", "Ge", "Ge", "Ge", "Ge", "Ge", "Ge", "Ge", "Ge", "Ge", "Ge", "Ge", "Ge", "Ge", "Ge", "Ge", "Ge", "Ge", "Ge", "Ge", "Ge", "Ge", "Ge", "Ge", "Ge", "Ge", "Ge", "Ge", "Ge", "Ge", "Ge", "Ge", "Ge", "Ge", "Ge", "Ge", "Ge", "Ge", "Ge", "Ge", "Ge", "Ge", "Ge", "Ge", "Ge", "Ge", "Ge", "Ge", "Ge", "Ge", "N", "Ta", "Ta", "Ta", "Ta", "Ta", "Ta", "Ta", "Ta", "Ta", "N", "N", "N", "N", "N", "N", "N", "N", "N", "N", "N", "N", "N", "N", "N", "N", "N", "N", "Ta", "Ta", "Ta", "Ta", "Ta", "Ta", "Ta", "Ta", "Ta", "Mo", "Mo", "Mo", "Mo", "Mo", "Mo", "Mo", "Mo", "Mo", "Mo", "Mo", "Mo", "Mo", "Mo", "Mo", "Mo", "Mo", "Mo", "Ta", "Ta", "Ta", "Ta", "Ta", "Ta", "Ta", "Ta", "Ta", "N", "N", "N", "N", "N", "N", "N", "N", "N", "N", "N", "N", "N", "N", "N", "N", "N", "N", "Ta", "Ta", "Ta", "Ta", "Ta", "Ta", "Ta", "Ta", "Ta", "Mo", "Mo", "Mo", "Mo", "Mo", "Mo", "Mo", "Mo", "Mo", "Mo", "Mo", "Mo", "Mo", "Mo", "Mo", "Mo", "Mo", "Mo"], "cartesian_positions_angstrom": [[-0.969, 7.139, -17.766], [-3.61, 8.46, -17.725], [-6.297, 3.04, -17.751], [1.821, 5.749, -17.69], [0.38, 3.091, -17.671], [-4.901, 5.872, -17.685], [-0.956, 0.487, -17.648], [-2.248, 4.413, -17.623], [-3.544, 1.798, -17.633], [-1.584, 2.455, -17.45], [-4.31, 3.808, -17.455], [-5.63, 7.791, -17.404], [-0.23, 5.15, -17.478], [1.065, 7.751, -17.429], [-1.57, 9.124, -17.351], [-6.896, 5.091, -17.435], [-2.913, 6.445, -17.356], [-4.272, 10.494, -17.348], [-0.904, 7.088, -15.546], [-3.632, 8.49, -15.576], [-6.264, 3.085, -15.513], [0.492, 3.078, -15.46], [-0.939, 0.394, -15.434], [-3.641, 1.794, -15.401], [-4.914, 5.847, -15.362], [1.769, 5.79, -15.354], [-2.282, 4.58, -15.342], [-7.054, 5.114, -15.344], [-4.154, 3.764, -15.314], [1.069, 7.912, -15.298], [-0.254, 4.939, -15.298], [-1.656, 9.147, -15.024], [-4.218, 10.474, -14.989], [-2.907, 6.598, -14.993], [-5.558, 7.826, -14.844], [-2.171, 7.83, -13.43], [0.455, 4.105, -12.847], [-0.248, 7.927, -12.771], [-7.259, 3.926, -12.734], [-3.987, 8.062, -12.682], [-4.693, 3.929, -12.685], [0.067, 2.029, -11.533], [0.049, 5.948, -11.309], [-0.116, 9.966, -11.341], [-3.949, 10.075, -11.244], [-4.093, 5.955, -11.338], [-1.99, 1.991, -10.085], [-2.025, 5.946, -9.97], [2.022, 6.11, -9.884], [-6.074, 6.056, -9.918], [-1.99, 9.976, -9.794], [-2.006, 3.953, -8.563], [2.034, 8.105, -8.506], [2.005, 4.048, -8.513], [-6.027, 4.033, -8.495], [-2.019, 7.933, -8.483], [-4.002, 4.003, -7.109], [-0.011, 4.018, -7.111], [0.01, 8.019, -7.102], [-4.024, 8.005, -7.078], [4.02, 8.045, -7.071], [-0.005, 10.027, -5.681], [-4.013, 6.002, -5.671], [-4.014, 10.03, -5.677], [0.004, 2.023, -5.669], [0.002, 6.018, -5.678], [2.007, 6.02, -4.257], [-2.007, 2.007, -4.257], [-2.007, 6.02, -4.257], [-2.007, 10.033, -4.257], [-6.02, 6.02, -4.257], [2.007, 8.027, -2.838], [-2.007, 4.013, -2.838], [-2.007, 8.027, -2.838], [-6.02, 4.013, -2.838], [-6.02, 8.027, -2.838], [-4.013, 8.027, -1.419], [0.0, 0.0, -1.419], [0.0, 4.013, -1.419], [0.0, 8.027, -1.419], [-4.013, 4.013, -1.419], [-4.013, 10.033, 0.0], [0.0, 2.007, 0.0], [0.0, 6.02, 0.0], [0.0, 10.033, 0.0], [-4.013, 6.02, 0.0], [-2.007, 6.02, 1.419], [-2.007, 10.033, 1.419], [-6.02, 6.02, 1.419], [2.007, 6.02, 1.419], [-2.007, 2.007, 1.419], [-2.007, 8.027, 2.838], [-6.02, 4.013, 2.838], [-6.02, 8.027, 2.838], [2.007, 8.027, 2.838], [-2.007, 4.013, 2.838], [0.0, 4.013, 4.257], [0.0, 8.027, 4.257], [-4.013, 4.013, 4.257], [-4.013, 8.027, 4.257], [0.0, 0.0, 4.257], [-0.026, 5.989, 5.612], [-0.037, 10.041, 5.735], [-4.0, 6.066, 5.649], [-4.049, 10.017, 5.76], [0.05, 2.01, 5.664], [-1.963, 2.259, 7.014], [-1.995, 6.064, 7.035], [1.856, 5.887, 7.143], [-5.938, 6.025, 7.123], [-2.046, 9.946, 7.307], [-5.147, 4.238, 8.639], [-1.957, 4.178, 8.623], [-1.743, 7.863, 8.696], [1.716, 3.923, 8.739], [-1.223, 0.906, 8.848], [0.715, 7.293, 8.845], [-3.46, 11.323, 8.925], [-0.168, 4.022, 9.39], [-3.578, 4.031, 10.831], [-0.916, 2.654, 10.989], [0.352, 5.329, 10.96], [-6.328, 5.238, 10.967], [-2.292, 6.69, 11.091], [-0.97, 9.275, 11.337], [1.724, 8.014, 11.153], [-5.004, 7.945, 11.157], [-3.653, 10.671, 11.405], [-4.318, 5.959, 11.424], [-2.971, 2.033, 11.437], [2.368, 5.972, 11.472], [-3.013, 8.667, 11.516], [-1.631, 4.663, 11.532], [-5.574, 3.298, 11.491], [1.066, 3.245, 11.551], [-0.279, 7.288, 11.548], [-0.288, 0.673, 11.604], [-2.3, 6.659, 13.412], [-0.974, 9.316, 13.423], [-4.968, 7.984, 13.425], [0.366, 5.274, 13.4], [-6.328, 5.316, 13.408], [1.726, 8.016, 13.428], [-3.6, 3.973, 13.424], [-0.958, 2.645, 13.442], [-3.623, 10.649, 13.536], [-2.96, 1.994, 13.733], [-1.633, 4.652, 13.741], [-4.318, 5.94, 13.715], [1.058, 3.297, 13.754], [-5.584, 3.359, 13.724], [2.331, 5.983, 13.732], [-0.286, 0.649, 13.794], [-0.255, 7.279, 13.764], [-2.99, 8.62, 13.788], [-3.622, 10.654, 15.662], [-0.965, 9.324, 15.625], [1.72, 7.993, 15.653], [-4.968, 7.988, 15.645], [-2.299, 6.656, 15.649], [0.376, 5.298, 15.655], [-6.309, 5.312, 15.66], [-3.624, 3.971, 15.657], [-0.958, 2.639, 15.663], [-5.633, 3.306, 17.233], [-2.971, 1.962, 17.23], [-0.287, 0.628, 17.231], [-2.96, 8.651, 17.234], [-0.282, 7.319, 17.225], [2.382, 5.98, 17.229], [-4.305, 5.977, 17.229], [-1.627, 4.648, 17.226], [1.057, 3.307, 17.235], [-3.628, 10.647, 19.112], [-0.974, 9.319, 19.102], [1.736, 8.007, 19.088], [-4.949, 7.996, 19.107], [-2.299, 6.663, 19.107], [0.37, 5.291, 19.084], [-6.33, 5.319, 19.084], [-3.606, 3.966, 19.088], [-0.957, 2.636, 19.124], [-5.626, 3.321, 19.444], [-2.978, 1.96, 19.451], [-0.282, 0.619, 19.458], [-2.96, 8.654, 19.464], [-0.269, 7.312, 19.441], [2.37, 5.987, 19.442], [-4.312, 5.965, 19.442], [-1.627, 4.655, 19.454], [1.066, 3.309, 19.456], [-3.63, 10.649, 21.399], [-0.967, 9.32, 21.395], [1.734, 8.009, 21.387], [-4.953, 7.993, 21.402], [-2.301, 6.66, 21.398], [0.373, 5.291, 21.384], [-6.327, 5.322, 21.385], [-3.606, 3.966, 21.386], [-0.958, 2.635, 21.416], [-5.624, 3.331, 21.728], [-2.983, 1.961, 21.754], [-0.276, 0.615, 21.76], [-2.956, 8.657, 21.772], [-0.262, 7.304, 21.728], [2.359, 5.992, 21.732], [-4.317, 5.954, 21.731], [-1.624, 4.662, 21.757], [1.067, 3.31, 21.755], [-3.632, 10.657, 23.612], [-0.957, 9.32, 23.615], [1.724, 7.991, 23.61], [-4.964, 7.991, 23.617], [-2.297, 6.651, 23.616], [0.379, 5.308, 23.615], [-6.31, 5.316, 23.615], [-3.624, 3.973, 23.607], [-0.958, 2.637, 23.632], [-5.627, 3.312, 25.206], [-2.98, 1.963, 25.188], [-0.285, 0.606, 25.198], [-2.964, 8.659, 25.161], [-0.268, 7.306, 25.221], [2.382, 5.992, 25.228], [-4.305, 5.969, 25.224], [-1.637, 4.661, 25.2], [1.069, 3.311, 25.195]]}}, {"contact_face": "(001)", "contact_strains_percent": [3.1, 3.1], "area_angstrom2": 80.5, "formula": "Ge90Mo32N49Ta47", "electron_barrier_eV": 0.66, "hole_barrier_eV": -0.01, "interface_energy_J_per_m2": 1.13, "k_mesh": [4, 4, 1], "largest_force_eV_per_angstrom": 0.235, "relaxation_settled": false, "thickest_mixed_layer_angstrom": 0.0, "contact_atoms": 128, "contact_atoms_over_3.6_angstrom_from_the_semiconductors": 98, "structure_from_the_learned_potential": {"lattice_angstrom": [[4.013, 8.027, 0.0], [-8.027, 4.013, 0.0], [1.301, -3.037, 46.545]], "species": ["Ta", "Ta", "Ta", "Ta", "Ta", "Ta", "Ta", "Ta", "N", "N", "N", "N", "N", "N", "N", "N", "N", "N", "N", "N", "N", "N", "Ta", "Ta", "Ta", "Ta", "N", "Ta", "Ta", "Ta", "N", "Ge", "Ge", "Ge", "Ge", "Ge", "Ge", "Ge", "Ge", "Ge", "Ge", "Ge", "Ge", "Ge", "Ge", "Ge", "Ge", "Ge", "Ge", "Ge", "Ge", "Ge", "Ge", "Ge", "Ge", "Ge", "Ge", "Ge", "Ge", "Ge", "Ge", "Ge", "Ge", "Ge", "Ge", "Ge", "Ge", "Ge", "Ge", "Ge", "Ge", "Ge", "Ge", "Ge", "Ge", "Ge", "Ge", "Ge", "Ge", "Ge", "Ge", "Ge", "Ge", "Ge", "Ge", "Ge", "Ge", "Ge", "Ge", "Ge", "Ge", "Ge", "Ge", "Ge", "Ge", "Ge", "Ge", "Ge", "Ge", "Ge", "Ge", "Ge", "Ge", "Ge", "Ge", "Ge", "Ge", "Ge", "Ge", "Ge", "Ge", "Ge", "Ge", "Ge", "Ge", "Ge", "Ge", "Ge", "Ge", "Ge", "Ge", "N", "Ta", "Ta", "N", "Ta", "Ta", "Ta", "N", "Ta", "Ta", "Ta", "N", "N", "N", "N", "N", "N", "N", "N", "N", "N", "N", "N", "N", "N", "Ta", "Ta", "Ta", "Ta", "Ta", "Ta", "Ta", "Ta", "Mo", "Mo", "Mo", "Mo", "Mo", "Mo", "Mo", "Mo", "Mo", "Mo", "Mo", "Mo", "Mo", "Mo", "Mo", "Mo", "Ta", "Ta", "Ta", "Ta", "Ta", "Ta", "Ta", "Ta", "N", "N", "N", "N", "N", "N", "N", "N", "N", "N", "N", "N", "N", "N", "N", "N", "Ta", "Ta", "Ta", "Ta", "Ta", "Ta", "Ta", "Ta", "Mo", "Mo", "Mo", "Mo", "Mo", "Mo", "Mo", "Mo", "Mo", "Mo", "Mo", "Mo", "Mo", "Mo", "Mo", "Mo"], "cartesian_positions_angstrom": [[-0.136, 1.916, -16.248], [-2.058, 7.888, -16.169], [1.935, 5.877, -16.153], [-5.154, 6.93, -16.136], [1.032, 8.919, -16.148], [-2.976, 10.841, -16.117], [-1.154, 4.817, -16.107], [-3.974, 3.841, -16.106], [-0.085, 6.877, -15.87], [-3.14, 5.925, -15.848], [-2.042, 2.848, -15.896], [-6.135, 4.915, -15.829], [-0.937, 9.824, -15.845], [-4.08, 8.892, -15.797], [3.067, 7.864, -15.791], [0.832, 3.88, -15.743], [1.026, 8.772, -13.995], [-2.776, 10.766, -13.952], [-5.202, 6.892, -13.913], [-1.16, 4.978, -13.904], [1.918, 5.933, -13.886], [-2.047, 7.891, -13.888], [-6.049, 4.981, -13.852], [2.745, 7.833, -13.821], [-0.905, 10.151, -13.807], [-3.047, 5.824, -13.805], [-4.141, 3.966, -13.81], [-0.177, 6.969, -13.749], [0.736, 4.291, -13.734], [-3.945, 8.593, -13.712], [0.1, 1.065, -13.026], [0.043, 2.491, -11.702], [-0.138, 9.323, -11.327], [-3.864, 6.636, -11.282], [-4.035, 9.361, -11.205], [0.006, 6.616, -11.155], [-1.99, 1.99, -10.195], [-6.029, 6.089, -10.133], [2.02, 6.013, -9.89], [-2.036, 9.882, -9.858], [-1.977, 6.154, -9.792], [-6.005, 4.036, -8.683], [-2.04, 3.973, -8.658], [2.143, 8.091, -8.575], [1.932, 3.974, -8.517], [-2.002, 8.04, -8.276], [-4.025, 4.012, -7.191], [-7.94, 4.044, -7.128], [-0.075, 3.99, -7.126], [0.114, 8.052, -7.075], [-4.089, 8.02, -7.033], [0.012, 10.065, -5.688], [-4.024, 5.987, -5.683], [-4.019, 10.061, -5.678], [0.002, 2.011, -5.677], [0.01, 6.012, -5.692], [2.007, 6.02, -4.257], [-2.007, 2.007, -4.257], [-2.007, 6.02, -4.257], [-2.007, 10.033, -4.257], [-6.02, 6.02, -4.257], [2.007, 8.027, -2.838], [-2.007, 4.013, -2.838], [-2.007, 8.027, -2.838], [-6.02, 4.013, -2.838], [-6.02, 8.027, -2.838], [-4.013, 8.027, -1.419], [0.0, 0.0, -1.419], [0.0, 4.013, -1.419], [0.0, 8.027, -1.419], [-4.013, 4.013, -1.419], [-4.013, 10.033, 0.0], [0.0, 2.007, 0.0], [0.0, 6.02, 0.0], [0.0, 10.033, 0.0], [-4.013, 6.02, 0.0], [-2.007, 6.02, 1.419], [-2.007, 10.033, 1.419], [-6.02, 6.02, 1.419], [2.007, 6.02, 1.419], [-2.007, 2.007, 1.419], [-2.007, 8.027, 2.838], [-6.02, 4.013, 2.838], [-6.02, 8.027, 2.838], [2.007, 8.027, 2.838], [-2.007, 4.013, 2.838], [0.0, 4.013, 4.257], [0.0, 8.027, 4.257], [-4.013, 4.013, 4.257], [-4.013, 8.027, 4.257], [0.0, 0.0, 4.257], [0.015, 6.019, 5.682], [-0.006, 10.034, 5.682], [-4.018, 6.018, 5.678], [-4.016, 10.035, 5.69], [-0.019, 2.005, 5.678], [-1.999, 6.002, 7.088], [-6.039, 6.005, 7.09], [-2.007, 10.051, 7.115], [-2.022, 1.981, 7.118], [2.011, 6.041, 7.135], [-1.927, 8.017, 8.486], [1.994, 3.994, 8.495], [-2.082, 3.993, 8.52], [-6.079, 4.03, 8.571], [2.045, 8.039, 8.615], [-3.956, 8.021, 9.818], [-0.058, 3.976, 9.882], [-4.088, 4.013, 9.989], [0.026, 8.038, 10.017], [-4.001, 12.029, 10.133], [-4.042, 6.092, 11.312], [0.026, 5.945, 11.313], [-3.971, 9.882, 11.388], [-0.102, 10.058, 11.458], [0.005, 2.1, 11.503], [2.017, 5.408, 12.663], [-5.936, 6.853, 12.721], [-1.99, 6.055, 12.753], [-2.122, 2.309, 12.904], [-2.058, 9.643, 12.958], [-2.221, 4.201, 13.571], [-1.744, 7.748, 14.974], [-0.879, 4.827, 15.151], [3.324, 7.802, 15.153], [-3.606, 3.801, 15.172], [-2.764, 10.999, 15.216], [1.386, 8.851, 15.247], [0.226, 6.911, 15.252], [-4.858, 6.843, 15.262], [2.134, 5.957, 15.262], [0.31, 1.763, 15.316], [-5.672, 4.723, 15.299], [-3.9, 8.756, 15.353], [-0.59, 9.862, 15.398], [1.107, 3.916, 15.44], [-2.929, 5.935, 15.471], [-1.632, 2.796, 15.616], [-1.757, 7.869, 17.218], [-0.837, 4.941, 17.277], [-2.748, 10.775, 17.256], [-3.714, 3.836, 17.286], [0.31, 1.795, 17.31], [1.302, 8.864, 17.311], [-4.909, 6.842, 17.316], [2.242, 5.841, 17.34], [3.265, 7.813, 17.53], [-3.77, 8.806, 17.544], [0.219, 6.883, 17.557], [-0.729, 9.834, 17.569], [-5.732, 4.768, 17.588], [1.172, 3.902, 17.617], [-2.816, 5.912, 17.628], [-1.734, 2.86, 17.714], [2.245, 5.844, 19.438], [-4.796, 6.851, 19.438], [-1.77, 7.855, 19.421], [-0.775, 4.858, 19.449], [0.251, 1.818, 19.44], [-2.766, 10.841, 19.41], [-3.77, 3.832, 19.445], [1.246, 8.849, 19.442], [-3.773, 8.854, 20.906], [-2.775, 5.849, 20.916], [0.237, 6.851, 20.912], [1.239, 3.837, 20.916], [-5.785, 4.83, 20.912], [-0.768, 9.852, 20.907], [-1.766, 2.83, 20.926], [3.255, 7.841, 20.912], [2.251, 5.847, 22.723], [-4.776, 6.85, 22.724], [-1.765, 7.855, 22.719], [-0.765, 4.846, 22.723], [0.242, 1.834, 22.724], [-2.765, 10.862, 22.718], [-3.77, 3.842, 22.724], [1.249, 8.861, 22.725], [-3.771, 8.854, 23.056], [-2.771, 5.85, 23.064], [0.244, 6.852, 23.058], [1.244, 3.842, 23.061], [-5.777, 4.844, 23.06], [-0.758, 9.861, 23.057], [-1.765, 2.84, 23.069], [3.253, 7.854, 23.058], [2.252, 5.849, 24.942], [-4.777, 6.853, 24.95], [-1.762, 7.856, 24.951], [-0.762, 4.848, 24.945], [0.24, 1.835, 24.946], [-2.769, 10.864, 24.939], [-3.774, 3.844, 24.951], [1.247, 8.858, 24.946], [-3.765, 8.859, 25.282], [-2.77, 5.851, 25.285], [0.242, 6.853, 25.276], [1.245, 3.844, 25.273], [-5.779, 4.844, 25.285], [-0.765, 9.866, 25.28], [-1.769, 2.845, 25.279], [3.257, 7.853, 25.275], [2.245, 5.836, 27.084], [-4.779, 6.851, 27.098], [-1.765, 7.852, 27.104], [-0.768, 4.844, 27.092], [0.234, 1.845, 27.089], [-2.762, 10.859, 27.095], [-3.782, 3.844, 27.101], [1.231, 8.864, 27.087], [-3.767, 8.839, 28.588], [-2.774, 5.85, 28.586], [0.254, 6.847, 28.563], [1.237, 3.834, 28.558], [-5.794, 4.861, 28.596], [-0.761, 9.852, 28.591], [-1.788, 2.844, 28.573], [3.242, 7.858, 28.493]]}, "structure_relaxed_in_r2scan": {"lattice_angstrom": [[4.013, 8.027, 0.0], [-8.027, 4.013, 0.0], [1.431, -2.694, 46.432]], "species": ["Ta", "Ta", "Ta", "Ta", "Ta", "Ta", "Ta", "Ta", "N", "N", "N", "N", "N", "N", "N", "N", "N", "N", "N", "N", "N", "N", "Ta", "Ta", "Ta", "Ta", "N", "Ta", "Ta", "Ta", "N", "Ge", "Ge", "Ge", "Ge", "Ge", "Ge", "Ge", "Ge", "Ge", "Ge", "Ge", "Ge", "Ge", "Ge", "Ge", "Ge", "Ge", "Ge", "Ge", "Ge", "Ge", "Ge", "Ge", "Ge", "Ge", "Ge", "Ge", "Ge", "Ge", "Ge", "Ge", "Ge", "Ge", "Ge", "Ge", "Ge", "Ge", "Ge", "Ge", "Ge", "Ge", "Ge", "Ge", "Ge", "Ge", "Ge", "Ge", "Ge", "Ge", "Ge", "Ge", "Ge", "Ge", "Ge", "Ge", "Ge", "Ge", "Ge", "Ge", "Ge", "Ge", "Ge", "Ge", "Ge", "Ge", "Ge", "Ge", "Ge", "Ge", "Ge", "Ge", "Ge", "Ge", "Ge", "Ge", "Ge", "Ge", "Ge", "Ge", "Ge", "Ge", "Ge", "Ge", "Ge", "Ge", "Ge", "Ge", "Ge", "Ge", "Ge", "N", "Ta", "Ta", "N", "Ta", "Ta", "Ta", "N", "Ta", "Ta", "Ta", "N", "N", "N", "N", "N", "N", "N", "N", "N", "N", "N", "N", "N", "N", "Ta", "Ta", "Ta", "Ta", "Ta", "Ta", "Ta", "Ta", "Mo", "Mo", "Mo", "Mo", "Mo", "Mo", "Mo", "Mo", "Mo", "Mo", "Mo", "Mo", "Mo", "Mo", "Mo", "Mo", "Ta", "Ta", "Ta", "Ta", "Ta", "Ta", "Ta", "Ta", "N", "N", "N", "N", "N", "N", "N", "N", "N", "N", "N", "N", "N", "N", "N", "N", "Ta", "Ta", "Ta", "Ta", "Ta", "Ta", "Ta", "Ta", "Mo", "Mo", "Mo", "Mo", "Mo", "Mo", "Mo", "Mo", "Mo", "Mo", "Mo", "Mo", "Mo", "Mo", "Mo", "Mo"], "cartesian_positions_angstrom": [[-0.101, 1.52, -16.02], [-2.152, 7.615, -16.071], [2.002, 5.54, -16.083], [-5.144, 6.61, -16.057], [0.992, 8.708, -16.038], [-3.069, 10.516, -16.056], [-1.211, 4.449, -16.039], [-4.023, 3.534, -16.034], [-0.104, 6.56, -15.9], [-3.14, 5.598, -15.791], [-2.045, 2.528, -15.83], [-6.055, 4.562, -15.802], [-1.048, 9.566, -15.821], [-4.098, 8.564, -15.736], [2.894, 7.543, -15.812], [0.825, 3.61, -15.838], [0.986, 8.471, -13.904], [-2.857, 10.456, -13.906], [-5.31, 6.643, -13.89], [-1.164, 4.62, -13.831], [1.937, 5.582, -13.862], [-2.074, 7.554, -13.831], [-6.451, 4.708, -13.743], [2.771, 7.564, -13.74], [-0.908, 9.89, -13.748], [-3.028, 5.415, -13.744], [-4.241, 3.707, -13.777], [-0.172, 6.585, -13.868], [0.837, 3.781, -13.825], [-3.949, 8.317, -13.539], [0.012, 0.439, -12.475], [0.005, 2.195, -11.638], [-0.13, 9.285, -11.231], [-3.887, 6.48, -11.311], [-4.038, 9.337, -11.167], [0.0, 6.708, -11.18], [-2.032, 2.003, -10.102], [-6.025, 6.047, -10.075], [1.983, 6.024, -9.887], [-2.036, 9.9, -9.818], [-1.965, 6.152, -9.824], [-6.011, 4.029, -8.608], [-2.022, 4.004, -8.617], [2.126, 8.08, -8.542], [1.941, 3.972, -8.52], [-2.028, 8.021, -8.288], [-4.01, 4.007, -7.159], [-7.964, 4.04, -7.095], [-0.053, 3.999, -7.112], [0.086, 8.042, -7.08], [-4.097, 8.016, -7.034], [0.014, 10.052, -5.683], [-4.028, 5.989, -5.674], [-4.02, 10.051, -5.671], [0.001, 2.017, -5.668], [0.009, 6.015, -5.685], [2.007, 6.02, -4.257], [-2.007, 2.007, -4.257], [-2.007, 6.02, -4.257], [-2.007, 10.033, -4.257], [-6.02, 6.02, -4.257], [2.007, 8.027, -2.838], [-2.007, 4.013, -2.838], [-2.007, 8.027, -2.838], [-6.02, 4.013, -2.838], [-6.02, 8.027, -2.838], [-4.013, 8.027, -1.419], [0.0, 0.0, -1.419], [0.0, 4.013, -1.419], [0.0, 8.027, -1.419], [-4.013, 4.013, -1.419], [-4.013, 10.033, 0.0], [0.0, 2.007, 0.0], [0.0, 6.02, 0.0], [0.0, 10.033, 0.0], [-4.013, 6.02, 0.0], [-2.007, 6.02, 1.419], [-2.007, 10.033, 1.419], [-6.02, 6.02, 1.419], [2.007, 6.02, 1.419], [-2.007, 2.007, 1.419], [-2.007, 8.027, 2.838], [-6.02, 4.013, 2.838], [-6.02, 8.027, 2.838], [2.007, 8.027, 2.838], [-2.007, 4.013, 2.838], [0.0, 4.013, 4.257], [0.0, 8.027, 4.257], [-4.013, 4.013, 4.257], [-4.013, 8.027, 4.257], [0.0, 0.0, 4.257], [0.009, 6.019, 5.675], [-0.008, 10.034, 5.679], [-4.021, 6.018, 5.675], [-4.01, 10.034, 5.682], [-0.018, 2.008, 5.673], [-2.003, 6.014, 7.078], [-6.041, 6.009, 7.082], [-2.007, 10.047, 7.11], [-2.022, 1.998, 7.104], [2.013, 6.036, 7.107], [-1.943, 8.016, 8.489], [1.996, 4.003, 8.478], [-2.081, 4.012, 8.504], [-6.076, 4.032, 8.549], [2.038, 8.039, 8.561], [-3.976, 8.024, 9.821], [-0.048, 4.016, 9.849], [-4.086, 4.027, 9.964], [0.041, 8.05, 9.971], [-4.019, 12.029, 10.072], [-4.082, 6.094, 11.317], [0.027, 5.968, 11.295], [-3.973, 9.908, 11.36], [-0.072, 10.063, 11.405], [-0.012, 2.114, 11.418], [2.014, 5.383, 12.639], [-6.011, 6.836, 12.729], [-2.014, 6.081, 12.691], [-2.073, 2.341, 12.846], [-2.03, 9.698, 12.876], [-2.169, 4.24, 13.515], [-1.664, 7.704, 14.908], [-0.821, 4.87, 15.043], [3.475, 7.858, 15.244], [-3.489, 3.758, 15.137], [-2.604, 11.016, 15.171], [1.362, 9.083, 15.215], [0.313, 6.927, 15.222], [-4.785, 6.846, 15.291], [2.232, 5.816, 15.283], [0.452, 1.926, 15.146], [-5.59, 4.745, 15.278], [-3.793, 8.822, 15.319], [-0.599, 9.86, 15.359], [1.191, 3.979, 15.406], [-2.817, 5.942, 15.444], [-1.507, 2.83, 15.551], [-1.662, 7.892, 17.184], [-0.73, 4.935, 17.225], [-2.678, 10.833, 17.26], [-3.641, 3.87, 17.249], [0.406, 1.847, 17.246], [1.366, 8.866, 17.299], [-4.753, 6.885, 17.318], [2.352, 5.902, 17.348], [3.424, 7.928, 17.495], [-3.6, 8.848, 17.484], [0.254, 6.891, 17.498], [-0.692, 9.848, 17.54], [-5.688, 4.78, 17.524], [1.207, 3.91, 17.554], [-2.651, 5.934, 17.579], [-1.574, 2.875, 17.633], [2.347, 5.885, 19.385], [-4.697, 6.886, 19.39], [-1.667, 7.883, 19.382], [-0.668, 4.89, 19.405], [0.361, 1.852, 19.393], [-2.666, 10.879, 19.382], [-3.668, 3.864, 19.395], [1.355, 8.881, 19.391], [-3.67, 8.888, 20.854], [-2.673, 5.874, 20.855], [0.342, 6.881, 20.851], [1.346, 3.868, 20.861], [-5.676, 4.871, 20.85], [-0.66, 9.888, 20.856], [-1.662, 2.863, 20.866], [3.353, 7.882, 20.849], [2.356, 5.887, 22.697], [-4.655, 6.872, 22.7], [-1.68, 7.868, 22.673], [-0.683, 4.875, 22.678], [0.327, 1.847, 22.679], [-2.684, 10.896, 22.67], [-3.664, 3.88, 22.699], [1.359, 8.879, 22.701], [-3.662, 8.889, 22.994], [-2.658, 5.877, 23.002], [0.327, 6.873, 22.991], [1.332, 3.864, 22.992], [-5.69, 4.863, 22.99], [-0.677, 9.885, 22.991], [-1.656, 2.867, 23.006], [3.36, 7.884, 22.995], [2.351, 5.879, 24.903], [-4.671, 6.874, 24.906], [-1.669, 7.874, 24.896], [-0.671, 4.872, 24.898], [0.34, 1.854, 24.898], [-2.679, 10.894, 24.894], [-3.667, 3.873, 24.91], [1.348, 8.883, 24.91], [-3.638, 8.897, 25.212], [-2.643, 5.884, 25.223], [0.312, 6.868, 25.21], [1.318, 3.861, 25.199], [-5.699, 4.855, 25.211], [-0.692, 9.879, 25.203], [-1.64, 2.876, 25.22], [3.375, 7.893, 25.214], [2.348, 5.865, 27.034], [-4.674, 6.879, 27.039], [-1.668, 7.879, 27.046], [-0.666, 4.874, 27.046], [0.34, 1.867, 27.045], [-2.672, 10.892, 27.041], [-3.674, 3.868, 27.046], [1.337, 8.889, 27.045], [-3.665, 8.878, 28.509], [-2.673, 5.873, 28.515], [0.351, 6.87, 28.504], [1.342, 3.87, 28.504], [-5.692, 4.874, 28.511], [-0.675, 9.89, 28.525], [-1.677, 2.875, 28.527], [3.351, 7.882, 28.448]]}}], "notes_on_the_results": {"notes": ["the relaxation of cell 2 stopped before it had settled, so those values aren't a fully relaxed interface's", "at hole barriers under 0.02 eV the Fermi level is inside r²SCAN's own valence band, whose holes may hold the barrier up", "the search could add or remove atoms at the chemical potentials given, as if from a reservoir, and the interface energy includes what that gained; had the two crystals been their only source, with pure elements left over, the same cells would give 2.61 J/m², or less if those elements reacted in turn"]}, "run_times": ["structure search with the learned potential PET-MAD, 2 runs (218 to 227 atoms): 1,037 to 1,427 s each on 16 vCPUs (AMD EPYC).", "r²SCAN relaxation in our DFT code, 2 runs (218 to 227 atoms): 540 to 873 s each on 60 vCPUs (AMD EPYC).", "r²SCAN single point in our DFT code (227 atoms): 774 s on 60 vCPUs (AMD EPYC).", "r²SCAN single point in our DFT code (218 atoms): 699 s on 60 vCPUs (AMD EPYC)."]}